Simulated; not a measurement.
{"formula": "NbNiIrGa", "space_group": "I-4m2", "property": "magnetocrystalline anisotropy and orbital moments", "method": {"name": "r²SCAN with spin–orbit coupling, in the projected form, by second variation, summed by tetrahedra", "program": "dft", "known_error": "On 20 ferromagnetic metals in our tests, given their measured structures and orders, it had the measured easy direction for 16 and the anisotropy constant within a factor of two for 10, but another order can reverse its sign. r²SCAN has no unique form for spins that can tilt. On 60 random magnets with small cells, in the DFT code but with smearing, older PAW data and coarser k-meshes, the spin–orbit part in its multicollinear form, which we trust less, differed from the projected form's by a median of 21%, and had the other sign for 6. In the projected form, second variation came within 10% of self-consistent runs for 56 of the 58 of those that had both."}, "notes": ["With so heavy an element, second variation can be a third off a self-consistent result.", "The anisotropy is for 0 K, and includes the dipolar energy. We haven't tested the orbital moments against measurements.", "The remaining notes are on the crystal's structure and ground state.", "r²SCAN can give a metal moments that are too large, or that the real one lacks, and can choose the wrong order."], "values": {"anisotropy_constant_MJ_per_m3": -0.69, "anisotropy_energy_meV_per_magnetic_atom": -0.25, "easy_plane_at_right_angles_to": "c", "direction_is_clear_of_the_k_point_error": true, "field_that_turns_it_out_of_the_plane_T": 8.6, "spin_magnetisation_T": 0.2, "orbital_moments_μB": {"spins along c": {"Nb": 0.011, "Ni": 0.032, "Ir": 0.029}, "spins along a": {"Nb": -0.003, "Ni": 0.026, "Ir": 0.002}}}, "structure": {"cell": {"a": 4.005, "c": 7.106}, "sites": [["Nb", "2a", 0, 0, 0], ["Ni", "2c", 0, 0.5, 0.25], ["Ir", "2d", 0, 0.5, 0.75], ["Ga", "2b", 0, 0, 0.5]], "relaxed_in": "r²SCAN", "starting_structure": "a calculated one from the Alexandria database"}, "ground_state": {"method": "r²SCAN", "program": "dft", "energy_above_hull_meV_per_atom": 40, "magnetic_order": "ferromagnetic"}, "notes_on_the_results": {"notes": ["Spin–orbit coupling is added to the collinear state by second variation. In r²SCAN the spin moments within atomic spheres are Nb 0.17, Ni 0.65, Ir 0.14 μB.", "The spins lie in the plane at right angles to c. Along c they cost 0.246 meV per magnetic atom more, so K = −0.69 MJ/m³, to within about 0.08 from the k-points and how they are summed.", "In meV per magnetic atom, the energy along a less that along c is made of −0.215 from spin–orbit coupling in second variation with smearing, −0.031 from removing the smearing and +0.000 from the dipolar fields between the atoms (without a sample's shape). Half the change in each element's spin–orbit energy is Nb −0.040, Ni +0.062, Ir −0.171, Ga +0.003. That splits what two elements cause together equally between them, and would add up to the first part if second order were exact.", "Orbital moments are means over a site's atoms, projected on orthogonalised (Löwdin) atomic orbitals, in second variation, and positive where parallel to the atom's spin.", "As a magnet it has no easy axis, and so no magnetic hardness.", "The dipolar part is summed over the spin density of the run without spin–orbit coupling. It leaves out each atom's field on itself, taking an atom to be all the points that lie nearest to it.", "In its projected form, r²SCAN sees the spin density only along the direction that is being tested, so a tilt of the spins away from that direction has no exchange field.", "The finest k-mesh has 19,683 points. The directions' energies are summed on it by tetrahedra, which have no smearing but converge more slowly with the k-mesh. The density, the spin and orbital moments and the elements' shares have a Gaussian smearing of 0.1 eV. The PAW data and the cutoff, of 627 eV, are the defaults of the DFT code."]}, "run_times": {"this_property": ["r²SCAN single point (4 atoms, 9×9×9 k-mesh, spin-polarised): 26 s on 4 vCPUs (Intel Xeon).", "NumPy and SciPy, dipolar sum over the spin density: 2 s on 4 vCPUs (Intel Xeon).", "r²SCAN single point with force-theorem magnetic anisotropy, continued from the converged state, 2 runs (4 atoms, 9×9×9 k-mesh, spin-polarised): 2.7 min (18×18×18 k-mesh for the non-self-consistent bands) and 5.5 min (27×27×27 k-mesh for the non-self-consistent bands) on 4 vCPUs (Intel Xeon).", "Together these used 35 vCPU-minutes."]}}